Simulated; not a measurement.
{"formula": "Cs3BP2", "space_group": "C2/c", "property": "effective masses", "method": {"name": "r²SCAN+rVV10 without spin–orbit coupling or phonons, as the bare bands' conductivity masses, averaged over each edge's carriers at 300 K", "program": "The DFT code and BoltzTraP2 26.3.1", "known_error": "We have no test on bands as narrow as its holes', whose masses depend strongly on the functional, and whose real carriers often hop as small polarons, while in our tests the electrons' masses of 12 semiconductors were 8% off HSE06's."}, "notes": ["A carrier's mass is the harmonic mean over directions.", "The distance to the next band is the least at one k-point, among the states within 0.1 eV of the edge.", "Coordinates of k are in the reciprocal axes of the conventional cell.", "The remaining notes are on the crystal's structure and ground state.", "The gap in r²SCAN+rVV10 is typically 20 to 30% too narrow, by our tests."], "caution": "Some of these results are doubtful; see the notes after them.", "values": {"electron_mass_mₑ": 0.69, "electron_masses_by_direction_mₑ": {"at 18° from a": 0.46, "at 18° from the normal to the ab plane": 0.69, "along b": 1.4}, "electron_density_of_states_mass_mₑ": 1.2, "effective_density_of_conduction_states_at_300_K_per_cm3": 3.4e+19, "conduction_bottom_at": "near k = (0.65, 0, −0.37)", "distance_to_the_next_conduction_band_eV": 0.25, "hole_mass_mₑ": 3.8, "hole_masses_by_direction_mₑ": {"at 22° from c": 2.5, "along b": 4.5, "at 22° from the normal to the bc plane": 5.8}, "hole_density_of_states_mass_mₑ": 8.3, "effective_density_of_valence_states_at_300_K_per_cm3": 6e+20, "valence_top_at": "near k = (0.49, 0.05, −0.57)", "distance_to_the_next_valence_band_eV": 0.0}, "structure": {"cell": {"a": 9.76, "b": 9.581, "c": 9.824, "beta": 109.77}, "sites": [["Cs", "4e", 0, 0.1593, 0.25], ["Cs", "8f", 0.2032, 0.4495, 0.9823], ["B", "4e", 0, 0.788, 0.25], ["P", "8f", 0.1188, 0.2142, 0.6481]], "relaxed_in": "r²SCAN+rVV10", "starting_structure": "a measured one from the Crystallography Open Database"}, "ground_state": {"method": "r²SCAN+rVV10", "program": "dft", "energy_above_hull_meV_per_atom": 0, "magnetic_order": "none"}, "notes_on_the_results": {"notes": ["A check of the slopes at some points suggests that the interpolation makes the holes about 10% too heavy."]}, "run_times": {"this_property": ["r²SCAN+rVV10 single point with band energies, 5 runs (12 atoms, 24 k-points): from 5 s (bands at 44 k-points) to 17 s (bands at 249 k-points) on 16 vCPUs (AMD EPYC), summing to 65 s.", "r²SCAN+rVV10 single point with band energies, 2 runs (12 atoms, 24 k-points): 10 s (bands at 9 k-points) and 10 s (bands at 1 k-point) on 4 vCPUs (AMD EPYC).", "BoltzTraP2, band interpolation and Boltzmann transport (12 atoms, 6 bands, 536 irreducible k-points): 17 s on 4 vCPUs (AMD EPYC).", "Together these used 20 vCPU-minutes."]}}